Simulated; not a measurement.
{"formula": "Cd2PCl", "space_group": "I-42d", "property": "spin–orbit splittings at the band edges", "method": {"name": "r²SCAN with spin–orbit coupling", "program": "dft", "known_error": "In our tests on 11 semiconductors with no atom heavier than tellurium, r²SCAN's split-off energies were typically 5% under the measured ones (in Carrier and Wei, arXiv:cond-mat/0403409), while its gaps are usually too narrow, and its spin splittings have had only one test against measurement (Sakano et al., arXiv:1205.3005)."}, "notes": ["The bands, and so the gap, were made self-consistent with spin–orbit coupling, with no atom moved.", "Coordinates of k are in the reciprocal axes of the conventional cell.", "The remaining notes are on the crystal's structure and ground state.", "The gap in r²SCAN+rVV10 is typically 20 to 30% too narrow, by our tests."], "structure": {"cell": {"a": 5.891, "c": 12.587}, "sites": [["Cd", "8d", 0.2015, 0.25, 0.125], ["P", "4a", 0, 0, 0], ["Cl", "4b", 0, 0, 0.5]], "relaxed_in": "r²SCAN+rVV10", "starting_structure": "a calculated one from the Alexandria database"}, "values": {"r²SCAN_gap_without_the_coupling_eV": 1.48, "r²SCAN_gap_with_the_coupling_eV": 1.48, "valence_top_at": "near k = (0.32, 0.31, 0.02)", "conduction_bottom_at": "Γ", "valence_spin_splitting_meV": 2, "conduction_spin_splitting_meV": 0, "conduction_spin_splitting_coefficient_α_eV_Å": "under 0.05"}, "ground_state": {"method": "r²SCAN+rVV10", "program": "dft", "energy_above_hull_meV_per_atom": 61, "magnetic_order": "none"}, "notes_on_the_results": {"notes": ["Without the coupling, neither edge is a threefold level that lies clear of the other bands, so no split-off energy is given.", "Spins at the valence edge: the band's two branches lie 1.6 meV apart. The edge is a valley away from the k-points at which time reversal makes them meet, so it has no linear coefficient.", "Spins at the conduction edge: the band's two branches lie within 1 meV of each other. Near Γ they have no splitting that is linear in k, or one with a coefficient under 0.05 eV Å. The fit gives about 0.041, which is too small to be resolved here."]}, "run_times": {"this_property": ["r²SCAN single point, 2 runs (8 atoms): 7 s (75 k-points) and 13 s (200 k-points) on 4 vCPUs (Intel Xeon).", "r²SCAN single point with band energies, 2 runs (8 atoms, 75 k-points): 9 s (bands at 10 k-points) and 17 s (bands at 50 k-points) on 4 vCPUs (Intel Xeon).", "r²SCAN+SOC single point with band energies (8 atoms, 75 k-points, with a search for the band edges over many further k-points): 32 s on 16 vCPUs (Intel Xeon).", "Together these used 12 vCPU-minutes."]}}